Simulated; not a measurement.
{"material": "amorphous SiO₂/largely crystalline HfO₂ with an oxide layer of 50% Hg and 50% Mo", "family": "dipole layers between amorphous silica and largely crystalline hafnia", "design": {"dopant": "Mo", "codopant": "Hg", "share": 50}, "added_cations_1e14_per_cm2": {"Hg": 3.63, "Mo": 3.63}, "method": "Learned potentials made this structure. NEP89 quenched the two films, and PET-MAD relaxed them, and then, with every mass set to 25 u, melted the middle of the stack at 5000 K, held it at 3200 K for 4.5 ps, cooled it to 1400 K in 9 ps and then to 100 K, and relaxed it. r²SCAN at 500 eV (PAW, Γ point, dipole correction) then relaxed it for up to 12 steps, towards 0.12 eV/Å. Atoms tagged 0 stayed where the potentials put them, and those tagged 2 moved as one body. The undoped stacks' and crystalline oxides' values were calculated beforehand in the DFT code, with the same PAW files. A threshold shift is the vacuum step of a blank, which is the same stack with a layer of HfO₂, less this stack's.", "check_against_measurements": "This method missed its check: for six elements, differences between mean shifts were 0.32 V off, where 0.25 was allowed and predicting no change gives 0.44. That supports a large change's direction, and not its size. The other quantities are unchecked. No measured shift was compared for Hg. No measured shift was compared for Mo.", "limits": "There is no silicon channel, gate metal or fixed charge, and the layer was put at the interface by hand. The potentials have no explicit long-range electrostatics. PET-MAD's energies favour large dipoles more than r²SCAN's do, so it probably exaggerates differences between layers. The slab's free faces can set its gap. The melt's height is fixed by an assumed volume for each oxide, which the added thickness mostly repeats.", "note": "This is one small glass. Its step scatters from glass to glass by 0.6 to 1.2 V, depending on the layer, so only the mean of many is a prediction. A state's shares are as the DFT code divides it among the atoms, and another division would give other shares.", "zero_of_the_shifts": "The blank only adds HfO₂ to HfO₂, which should shift nothing, yet its vacuum step lies 0.26 ± 0.05 V from that of the stack with no layer, for an unknown cause. So the zero of these shifts is unsure by about that much, and those from the blank were mostly more negative than the measured ones.", "threshold_shift_of_all_cells_V": {"mean": -0.669, "standard_error": 0.073, "cells": 98, "mean_from_the_stack_with_no_layer": -0.416}, "r2SCAN": {"vacuum_step_hafnia_less_silica_eV": -1.133, "slab_gap_eV": 2.593, "highest_filled_state_shares": {"O": 0.9, "Si": 0.02, "Hf": 0.02, "Hg": 0.06, "Mo": 0.0}, "lowest_empty_state_shares": {"O": 0.46, "Si": 0.01, "Hf": 0.01, "Hg": 0.34, "Mo": 0.19}, "threshold_shift_V": -0.218, "largest_force_left_eV_per_angstrom": 0.096, "dopants": {"Hg": {"effective_coordination_number": 2.26, "oxygen_bond_angstrom": 2.067, "share_of_its_oxygens_on_Si": 0.33, "share_of_its_oxygens_on_Hf": 0.33}, "Mo": {"effective_coordination_number": 3.77, "oxygen_bond_angstrom": 1.783, "share_of_its_oxygens_on_Si": 0.06, "share_of_its_oxygens_on_Hf": 0.62}}, "Si_O_Si_bridges": 43, "oxygens_on_one_Si": 10, "O_O_bonds": 0}, "structure_from_the_learned_potentials": {"cell_angstrom": [10.5, 10.5, 30.0], "elements": "O O O O Si O O Si O Si O Si O O O O O Si Si O O Si Si Si O Si O O O Si O O O Si Si O O O Si O Si O O Si O Si O O Si O O O O O Si O O O O O O Si O Si Si O O O Si O O Si O O Hf O O O O O Hf O Hf Hf O O O Hf Hf O Hf Hf O O Hf Hf O O O O O O O O O Hf O O Hf Hf O O O O O O O Hf O O O Hf Hf Hf O Hf Hf O O O Hf O O O Hf O O O Hf O Hf O Hf O O Hg O O O O Mo Hg O O O O Mo O O Hg Hg Mo O O O Mo O O", "tags": "111010101100111010101010011111110101000001110000000000011001110011110001112212122212112122222111111122121221212212112121112111222212211221112122111111111111111111111111", "positions_angstrom": [[2.542, 5.504, 11.763], [7.882, 8.371, 9.739], [1.581, 10.186, 11.812], [5.884, 2.443, 5.606], [2.688, 0.254, 12.879], [0.564, 1.267, 5.521], [7.945, 2.295, 12.564], [8.22, 1.629, 8.406], [8.875, 6.013, 9.373], [2.974, 6.009, 10.293], [4.979, 0.571, 7.371], [3.121, 4.092, 7.788], [7.085, 9.058, 12.112], [0.493, 9.226, 9.615], [1.872, 1.214, 13.875], [8.508, 2.124, 5.366], [9.44, 9.939, 11.364], [9.2, 8.319, 5.983], [1.691, 8.354, 9.056], [8.0, 7.351, 5.377], [5.416, 0.625, 10.03], [5.835, 0.018, 8.624], [8.405, 8.642, 11.242], [1.862, 1.843, 8.883], [3.276, 1.653, 5.737], [4.386, 8.018, 9.056], [8.156, 2.16, 9.953], [3.25, 4.844, 9.215], [10.424, 5.113, 11.311], [1.11, 5.065, 12.451], [7.826, 4.551, 11.225], [1.724, 6.896, 9.747], [7.012, 6.582, 7.654], [8.973, 5.702, 10.955], [3.934, 6.487, 6.276], [3.144, 9.037, 9.32], [9.583, 1.3, 7.603], [5.411, 6.386, 5.581], [4.66, 1.943, 6.555], [0.157, 7.94, 5.334], [6.974, 6.236, 6.053], [3.435, 9.586, 13.673], [3.218, 2.05, 9.8], [5.779, 10.45, 17.74], [1.915, 0.639, 7.791], [9.534, 1.0, 5.999], [1.792, 3.168, 7.92], [2.84, 7.321, 5.416], [8.152, 7.243, 8.614], [7.395, 0.229, 8.218], [2.162, 9.77, 5.53], [4.149, 7.168, 7.717], [7.429, 4.682, 5.734], [3.195, 5.057, 6.501], [1.643, 8.293, 5.913], [5.709, 2.856, 11.09], [4.331, 6.948, 10.291], [9.048, 9.944, 5.732], [7.467, 2.858, 7.648], [8.848, 7.144, 11.753], [1.278, 3.471, 12.761], [7.364, 2.966, 11.171], [4.41, 3.12, 7.645], [1.981, 0.748, 6.146], [4.508, 1.736, 10.763], [0.682, 1.342, 9.973], [5.659, 8.922, 8.764], [3.86, 1.154, 12.112], [7.337, 3.072, 6.04], [9.196, 7.953, 7.586], [1.437, 8.235, 7.51], [0.415, 10.374, 10.726], [4.122, 4.349, 18.469], [0.465, 8.607, 21.049], [2.159, 0.668, 24.238], [0.407, 7.067, 24.663], [5.571, 6.268, 19.913], [2.163, 9.915, 22.654], [7.988, 3.122, 16.468], [5.66, 9.922, 22.651], [9.158, 0.669, 24.236], [5.66, 7.395, 22.851], [0.895, 7.31, 19.352], [5.659, 0.672, 24.235], [3.877, 3.661, 21.007], [0.304, 5.797, 20.568], [5.659, 2.145, 22.845], [9.307, 9.776, 20.51], [7.411, 8.509, 23.134], [7.41, 4.626, 24.608], [5.659, 5.921, 24.239], [0.411, 3.254, 23.136], [3.911, 4.626, 24.611], [0.334, 3.336, 21.001], [3.652, 8.89, 15.544], [5.454, 10.234, 20.62], [4.349, 7.537, 17.151], [2.746, 6.306, 19.922], [8.163, 9.314, 14.691], [4.692, 10.298, 16.612], [0.41, 4.624, 24.608], [9.16, 7.39, 22.842], [2.02, 9.864, 16.303], [7.413, 7.069, 24.661], [9.486, 5.336, 16.342], [7.41, 3.259, 23.134], [2.16, 7.387, 22.848], [1.847, 4.406, 16.198], [3.908, 8.507, 23.138], [9.181, 4.583, 20.457], [7.41, 9.877, 24.609], [0.408, 9.874, 24.605], [1.03, 6.376, 17.716], [2.16, 2.138, 22.847], [6.071, 0.61, 13.989], [6.686, 3.813, 18.502], [3.908, 7.067, 24.666], [5.608, 4.383, 20.172], [9.161, 2.14, 22.847], [8.5, 5.81, 18.958], [7.404, 3.666, 21.002], [2.112, 4.57, 20.549], [3.909, 3.258, 23.136], [7.637, 2.037, 18.241], [0.656, 5.844, 13.764], [2.163, 10.111, 20.456], [2.159, 5.918, 24.24], [5.659, 4.673, 22.653], [3.909, 1.818, 24.662], [3.911, 9.876, 24.611], [0.23, 1.93, 19.42], [7.408, 1.819, 24.66], [9.157, 9.918, 22.651], [1.686, 3.394, 18.881], [4.241, 7.544, 19.15], [9.16, 4.667, 22.65], [0.41, 1.816, 24.666], [4.081, 8.72, 20.964], [0.864, 6.376, 15.719], [8.865, 0.922, 19.43], [9.159, 5.92, 24.234], [7.418, 9.234, 20.942], [0.41, 8.504, 23.134], [2.162, 4.666, 22.655], [5.901, 1.112, 19.014], [3.119, 2.701, 14.458], [2.403, 8.66, 19.023], [6.901, 5.933, 16.617], [7.179, 0.423, 17.062], [5.58, 8.278, 14.66], [2.909, 3.562, 17.394], [4.506, 5.794, 16.035], [9.302, 3.334, 18.792], [1.292, 0.456, 18.637], [2.547, 7.25, 15.268], [9.964, 0.535, 16.599], [8.098, 4.982, 17.347], [5.578, 9.202, 18.822], [10.063, 8.878, 18.713], [6.981, 2.126, 15.005], [9.942, 2.666, 12.775], [0.428, 9.72, 17.086], [10.471, 8.269, 16.103], [0.417, 0.667, 20.965], [3.742, 0.75, 20.585], [6.695, 9.426, 13.893], [4.408, 3.756, 15.691], [3.089, 1.911, 17.119]]}, "structure_after_r2SCAN": {"cell_angstrom": [10.5, 10.5, 30.0], "elements": "O O O O Si O O Si O Si O Si O O O O O Si Si O O Si Si Si O Si O O O Si O O O Si Si O O O Si O Si O O Si O Si O O Si O O O O O Si O O O O O O Si O Si Si O O O Si O O Si O O Hf O O O O O Hf O Hf Hf O O O Hf Hf O Hf Hf O O Hf Hf O O O O O O O O O Hf O O Hf Hf O O O O O O O Hf O O O Hf Hf Hf O Hf Hf O O O Hf O O O Hf O O O Hf O Hf O Hf O O Hg O O O O Mo Hg O O O O Mo O O Hg Hg Mo O O O Mo O O", "tags": "111010101100111010101010011111110101000001110000000000011001110011110001112212122212112122222111111122121221212212112121112111222212211221112122111111111111111111111111", "positions_angstrom": [[2.555, 5.486, 11.751], [7.884, 8.38, 9.733], [1.576, 10.234, 11.857], [5.884, 2.443, 5.606], [2.726, 0.291, 12.89], [0.564, 1.267, 5.521], [7.94, 2.303, 12.548], [8.22, 1.629, 8.406], [8.877, 6.025, 9.387], [2.984, 6.008, 10.289], [4.979, 0.571, 7.371], [3.121, 4.092, 7.788], [7.071, 9.143, 12.081], [0.522, 9.234, 9.643], [1.955, 1.274, 13.902], [8.508, 2.124, 5.366], [9.446, 9.95, 11.361], [9.2, 8.319, 5.983], [1.701, 8.358, 9.056], [8.0, 7.351, 5.377], [5.423, 0.633, 10.025], [5.835, 0.018, 8.624], [8.393, 8.674, 11.235], [1.862, 1.843, 8.883], [3.276, 1.653, 5.737], [4.392, 8.016, 9.056], [8.162, 2.171, 9.948], [3.258, 4.843, 9.211], [10.418, 5.164, 11.34], [1.121, 5.093, 12.46], [7.83, 4.565, 11.235], [1.736, 6.9, 9.745], [7.012, 6.582, 7.654], [8.963, 5.73, 10.973], [3.934, 6.487, 6.276], [3.154, 9.038, 9.317], [9.583, 1.3, 7.603], [5.411, 6.386, 5.581], [4.66, 1.943, 6.555], [0.157, 7.94, 5.334], [6.974, 6.236, 6.053], [3.491, 9.626, 13.672], [3.224, 2.051, 9.785], [5.94, 10.5, 17.734], [1.915, 0.639, 7.791], [9.534, 1.0, 5.999], [1.792, 3.168, 7.92], [2.84, 7.321, 5.416], [8.152, 7.243, 8.614], [7.395, 0.229, 8.218], [2.162, 9.77, 5.53], [4.149, 7.168, 7.717], [7.429, 4.682, 5.734], [3.195, 5.057, 6.501], [1.643, 8.293, 5.913], [5.712, 2.878, 11.063], [4.341, 6.945, 10.289], [9.048, 9.944, 5.732], [7.467, 2.858, 7.648], [8.802, 7.171, 11.766], [1.252, 3.499, 12.782], [7.366, 2.982, 11.159], [4.41, 3.12, 7.645], [1.981, 0.748, 6.146], [4.519, 1.753, 10.746], [0.685, 1.348, 9.972], [5.662, 8.922, 8.762], [3.877, 1.177, 12.094], [7.337, 3.072, 6.04], [9.196, 7.953, 7.586], [1.437, 8.235, 7.51], [0.428, 10.389, 10.746], [4.315, 4.403, 18.412], [0.648, 8.677, 21.035], [2.344, 0.743, 24.23], [0.592, 7.142, 24.654], [5.741, 6.315, 19.898], [2.348, 9.99, 22.645], [8.13, 3.18, 16.438], [5.845, 9.997, 22.642], [9.343, 0.744, 24.228], [5.844, 7.47, 22.843], [1.086, 7.376, 19.357], [5.844, 0.747, 24.226], [4.052, 3.734, 20.984], [0.478, 5.856, 20.551], [5.844, 2.22, 22.836], [9.492, 9.849, 20.508], [7.595, 8.584, 23.126], [7.595, 4.702, 24.599], [5.844, 5.997, 24.231], [0.596, 3.33, 23.128], [4.096, 4.701, 24.602], [0.509, 3.397, 20.986], [3.767, 8.96, 15.558], [5.647, 10.274, 20.611], [4.478, 7.588, 17.133], [2.914, 6.35, 19.872], [8.247, 9.557, 14.589], [4.818, 10.363, 16.634], [0.594, 4.7, 24.599], [9.345, 7.465, 22.833], [2.147, 9.931, 16.305], [7.597, 7.144, 24.653], [9.62, 5.414, 16.311], [7.595, 3.334, 23.125], [2.344, 7.463, 22.84], [1.985, 4.503, 16.207], [4.093, 8.582, 23.13], [9.356, 4.639, 20.431], [7.595, 9.952, 24.601], [0.593, 9.949, 24.596], [1.128, 6.487, 17.692], [2.344, 2.213, 22.838], [6.04, 0.756, 13.982], [6.856, 3.832, 18.492], [4.092, 7.142, 24.658], [5.785, 4.434, 20.152], [9.346, 2.216, 22.838], [8.649, 5.841, 18.931], [7.585, 3.733, 20.989], [2.278, 4.629, 20.545], [4.094, 3.333, 23.127], [7.827, 2.075, 18.215], [0.727, 5.912, 13.763], [2.354, 10.184, 20.449], [2.344, 5.993, 24.231], [5.844, 4.748, 22.644], [4.094, 1.893, 24.654], [4.096, 9.951, 24.603], [0.416, 1.992, 19.402], [7.593, 1.894, 24.651], [9.342, 9.993, 22.643], [1.868, 3.466, 18.87], [4.42, 7.597, 19.135], [9.345, 4.742, 22.642], [0.594, 1.891, 24.657], [4.278, 8.766, 20.952], [0.969, 6.477, 15.711], [9.048, 0.979, 19.424], [9.344, 5.996, 24.225], [7.61, 9.29, 20.941], [0.595, 8.579, 23.125], [2.347, 4.742, 22.646], [6.098, 1.148, 19.013], [3.207, 2.747, 14.463], [2.591, 8.725, 19.024], [7.03, 5.975, 16.605], [7.319, 0.48, 17.021], [5.712, 8.41, 14.668], [3.069, 3.638, 17.363], [4.636, 5.857, 15.991], [9.478, 3.382, 18.763], [1.483, 0.52, 18.633], [2.675, 7.31, 15.258], [10.109, 0.657, 16.662], [8.24, 5.026, 17.315], [5.762, 9.241, 18.804], [10.241, 8.953, 18.699], [6.97, 2.237, 15.039], [9.915, 2.718, 12.77], [0.55, 9.798, 17.084], [10.574, 8.385, 16.06], [0.604, 0.742, 20.959], [3.939, 0.798, 20.589], [6.741, 9.599, 13.856], [4.537, 3.818, 15.634], [3.216, 1.983, 17.082]]}, "run_times": ["melt and quench of 2 cells with the learned potential PET-MAD, 64 runs (168 atoms): 3,523 to 6,731 s each on 4 vCPUs (AMD EPYC, Intel Xeon).", "r²SCAN relaxation, 121 runs (168 atoms): 166 to 1,417 s each on 16 vCPUs (AMD EPYC, Intel Xeon).", "HSE06 single point, 3 runs (168 atoms): 482 to 1,076 s each on 16 vCPUs (AMD EPYC, Intel Xeon)."]}